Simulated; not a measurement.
{"formula": "Y2MgZn2", "space_group": "Cmmm", "property": "plasma frequency and Fermi velocity", "method": {"name": "r²SCAN", "program": "The DFT code and BoltzTraP2 26.3.1", "known_error": "In our tests on 28 metals, its plasma frequencies missed the measured ones by 13% in the median and were mostly too high, most of all in the magnets Fe and FeSn, at 1.7 and 2.6 times the measured."}, "notes": ["BoltzTraP2 interpolated the bands from 748 irreducible k-points. The sums over the Fermi surface are at 300 K, without spin–orbit coupling. The plasma frequency is Drude's, unscreened. All electrons are taken to have one mean free path λ, which isn't calculated. Correlations that make electrons heavier are left out."], "structure": {"cell": {"a": 4.399, "b": 14.374, "c": 3.674}, "sites": [["Y", "4i", 0, 0.1301, 0], ["Mg", "2c", 0.5, 0, 0.5], ["Zn", "4j", 0, 0.2979, 0.5]], "relaxed_in": "r²SCAN", "starting_structure": "a calculated one from the Alexandria database"}, "values": {"plasma_frequency_eV": 4.08, "rms_fermi_velocity_1e5_m_per_s": 4.0, "resistivity_times_mean_free_path_1e-16_ohm_m2": 12.9, "lowest_plasma_frequency_eV": 3.76, "highest_plasma_frequency_eV": 4.54, "resistivity_times_mean_free_path_along_best_axis_1e-16_ohm_m2": 9.96, "resistivity_times_mean_free_path_along_worst_axis_1e-16_ohm_m2": 16.0}, "ground_state": {"method": "r²SCAN", "program": "dft", "energy_above_hull_meV_per_atom": 30, "magnetic_order": "none"}, "notes_on_the_results": {"notes": ["The plasma frequency is 4.54 eV along c, 3.89 along b and 3.76 along a, with a root mean square of 4.08. On their own k-mesh, these sums have 0.92 states per eV and atom at the Fermi level.", "The resistivity times λ is 9.96 × 10⁻¹⁶ Ω m² along c, 14.2 along a and 16.0 along b, with a harmonic mean of 12.9.", "The remaining notes are on the crystal's structure and ground state.", "Another structure of this formula, one from Alexandria in space group P4/mbm, lies 25 meV per atom below the crystal."]}, "run_times": {"this_property": ["r²SCAN single point with band energies, 4 runs (5 atoms, 384 k-points): from 18 s (bands at 312 k-points) to 33 s (bands at 320 k-points) on 4 vCPUs (Intel Xeon), summing to 90 s.", "r²SCAN single point with band energies (5 atoms, 384 k-points, bands at 748 k-points): 19 s on 16 vCPUs (Intel Xeon).", "BoltzTraP2, band interpolation and Boltzmann transport, 3 runs (5 atoms, 5 bands): from 4 s (124 irreducible k-points) to 7 s (748 irreducible k-points) on 4 vCPUs (AMD EPYC), summing to 16 s.", "Together these used 12 vCPU-minutes."]}}